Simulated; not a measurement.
{"step": "(Cp)* → CHCHCHCHCH*", "abbreviations": {"Cp": "cyclopentadienyl, C5H5"}, "face": "Rh(111)", "about": "Part of a network of reactions for the thermal atomic layer deposition of Rh on itself. The slab was cut from the crystal at rev-vdW-DF2's lattice (a = 3.811 Å), and is 6.6 Å thick, with its lowest 50% of atoms held. In rev-vdW-DF2's tests of this slab with Cl, CO and an adatom, a finer k-mesh than the energies' moved an energy of adsorption by up to 0.01 eV (0.6%), a wider cell (where the site was the same) by 0.04 eV (2.1%), and more held layers by 0.06 eV (3.0%), where the percentages are of those energies' mean size. The clean slab has no moment in rev-vdW-DF2, but r²SCAN+rVV10 has a magnetic state that is 3 meV an atom lower, which isn't used.", "method": "Plane-wave PAW DFT in our DFT code. rev-vdW-DF2 made the structures and vibrations, from starts that learned potentials proposed, and r²SCAN+rVV10, optB88-vdW and RPBE are single points on those structures. optB88-vdW is close kin to rev-vdW-DF2, so their agreement shows little, and RPBE has no dispersion, so it binds large fragments too weakly. A star marks what is adsorbed. Each fragment is alone in its cell on a clean face, where a film that grows is crowded and rough. Energies are electronic, with no zero-point energy unless they say so. The slab is Rh64, with its lowest 32 atoms held, in a cell of 1.01 nm² by 22.5 Å, with a dipole correction. Its k-mesh is 2×2 shifted for structures and 3×3 shifted for energies, which are extrapolated from a Gaussian smearing of 0.2 eV. Each energy had a search for lower electronic states. rev-vdW-DF2's also tested for a magnet, and the other methods have spin only where it found one. Wavenumbers are with the slab held still, so by the reduced mass the stretch of a bond to one of its atoms is too low, by up to about half where that atom is much the lighter. Reactants and products are each at their lowest found, and apart, from runs that aren't among those timed here. Atoms count as bonded within 1.22 times the sum of their covalent radii plus 0.1 Å, and hollows of different stacking aren't told apart.", "search": "The learned potential PET-MAD began 18 scans and 40 guesses with the bonds half made, and refined the lowest, which it also tried at 24 other places. Another learned potential climbed from 32 copies of the lowest tops. DFT tried 3 of the lowest paths, and a lower one may exist. Moves between sites and conformers are taken to be faster than the step. One calculator jumped between all these structures, which is the likely cause of any warning on its trajectory's energy.", "known_errors": ["Against 15 barriers of small molecules on Ru, Rh, Ir and NiAl, derived from measurements (three are those of functionals that match molecular beams, one of them RPBE), the mean absolute error was 0.41 eV (46% of the mean size) in rev-vdW-DF2, 0.50 (55%) in r²SCAN+rVV10, 0.35 (39%) in optB88-vdW and 0.16 (18%) in RPBE. On average rev-vdW-DF2 put the 7 from the gas 0.56 eV (77%) too low, the 5 splittings on the surface 0.29 eV (31%) too low and the 3 recombinations 0.28 eV (22%) too high. In rev-vdW-DF2, 29 differences between them of over 0.2 eV (0.87 on average) were 58% off, and 86% had the right sign. So rev-vdW-DF2 missed our pass mark (0.2 eV and 25%, with differences under 50% off and 85% right in sign). RPBE met it. Trends between faces are barely tested. No measured case had a halogen, a precursor or a large ligand, or was on Mo or a silicide.", "A random 162 steps were searched again on PET-MAD alone, about three times as hard and from another seed. In rev-vdW-DF2 its top was over 0.1 eV lower (about 14% of a typical barrier) in 24, and that much higher in 11. Only 10 of the lower ones were converged saddles that lead to the products, and those were at most 0.5 eV lower.", "As a test of the program alone, VASP made r²SCAN+rVV10 single points on the same structures for 1099 steps of smaller fragments without spin. Its barriers differed from our DFT code's by a mean 0.004 eV (0.6% of their mean size), and by at most 0.03."], "outcome": "The top is a saddle that was converged on DFT's forces, with a negative curvature along its mode. DFT relaxations from its two sides gave the structures before and after it. Those could stop at 0.05 eV/Å, so either may be a shelf and no true minimum.", "top_above_the_reactants_eV": {"rev-vdW-DF2": 1.14, "r²SCAN+rVV10": 1.17, "optB88-vdW": 1.2, "RPBE": 1.23, "range": "0.09 eV, 8% of their mean size (0.06 eV without RPBE)"}, "reaction_energy_eV": {"rev-vdW-DF2": 0.36, "r²SCAN+rVV10": 0.31, "optB88-vdW": 0.44, "RPBE": 0.47, "range": "0.16 eV, 41% of their mean size (0.13 eV without RPBE)", "signs": "agree"}, "rates": {"about": "By transition-state theory, at kT/h over the highest in free energy of the top and the two sides, with no tunnelling, diffusion or count of equivalent paths. Where two fragments meet, a constant is per site, and is to be multiplied by both coverages. The adsorbate's atoms vibrate harmonically on a rigid slab, with imaginary modes and those under 50 cm⁻¹ raised to that, which understates the entropy of what is loosely bound.", "°C": [200, 300, 400], "forward": {"rev-vdW-DF2_zero_point_change_to_the_top_eV": -0.09, "rev-vdW-DF2_prefactor_over_the_top_at_300_°C_per_s": "6.8e+12", "log10_rate_constant_per_s": {"rev-vdW-DF2": [1.6, 3.6, 5.0], "r²SCAN+rVV10": [1.3, 3.3, 4.8], "optB88-vdW": [0.9, 3.0, 4.6], "RPBE": [0.6, 2.8, 4.3], "range": [1.0, 0.8, 0.7], "range_without_RPBE": [0.7, 0.6, 0.4]}}, "backward": {"rev-vdW-DF2_zero_point_change_to_the_top_eV": 0.0, "rev-vdW-DF2_prefactor_over_the_top_at_300_°C_per_s": "1.3e+13", "log10_rate_constant_per_s": {"rev-vdW-DF2": [4.8, 6.3, 7.4], "r²SCAN+rVV10": [3.9, 5.5, 6.7], "optB88-vdW": [4.9, 6.4, 7.4], "RPBE": [4.9, 6.4, 7.4], "range": [1.0, 0.9, 0.7], "range_without_RPBE": [1.0, 0.9, 0.7]}}}, "in_rev-vdW-DF2": {"apart": {"(Cp)*": "C to 1 Rh (×5)", "CHCHCHCHCH*": "C to 3 Rh; C to 1 Rh (×3); C to 2 Rh"}, "along_the_path": {"before": {"eV_against_the_top_on_the_structures_mesh": -1.11, "parting_C1–C3_Å": 1.44, "bonded": "C to 1 Rh (×5)"}, "top": {"eV_against_the_top_on_the_structures_mesh": 0.0, "parting_C1–C3_Å": 1.99, "bonded": "C to 2 Rh (×2); C to 1 Rh (×3)"}, "after": {"eV_against_the_top_on_the_structures_mesh": -0.77, "parting_C1–C3_Å": 2.8, "bonded": "C to 2 Rh; C to 3 Rh; C to 1 Rh (×3)"}}, "at_the_top": {"bonds_to_the_slab_Å": {"C1–Rh(s)": [2.09, 2.26], "C3–Rh(s)": [2.02, 2.43], "C5–Rh(s)": [2.13], "C7–Rh(s)": [2.17], "C9–Rh(s)": [2.18]}, "own_bonds_Å": {"C3–C5": 1.44, "C5–C7": 1.46, "C1–C9": 1.46, "C7–C9": 1.43}, "bader_charge_e": -0.29, "bader_charges_e": {"C1": -0.21, "C3": -0.19, "C5": -0.06, "C7": -0.07, "C9": -0.07}, "work_function_eV": {"clean": 5.43, "with_it": 4.5}, "d_band_centre_of_the_bonded_atoms_when_clean_eV": -1.77, "largest_move_of_a_slab_atom_Å": 0.15, "wavenumbers_cm-1": "508i 119 137 161 347 395 481 531 553 583 708 739 762 793 839 899 937 957 1032 1055 1126 1146 1283 1317 1350 2993 3007 3027 3048 3076", "structure_Å": "C1 0.00 0.00 1.78; H2 0.63 -0.58 2.47; C3 0.57 1.91 1.81; H4 1.47 2.16 2.39; C5 -0.69 2.55 2.13; H6 -0.70 3.41 2.81; C7 -1.82 1.61 2.16; H8 -2.77 1.91 2.61; C9 -1.41 0.25 2.10; H10 -2.01 -0.55 2.55; Rh(s) -0.50 -1.40 0.08; Rh(s) 0.85 0.88 0.09; Rh(s) -0.55 3.26 0.12; Rh(s) -1.99 0.92 0.11"}}, "run_times": ["a search for a fragment's poses with the learned potential PET-MAD (74 atoms): 224 s on 16 vCPUs (AMD EPYC).", "a search for a step's saddles with the learned potential PET-MAD (74 atoms): 476 s on 16 vCPUs (AMD EPYC).", "rev-vdW-DF2 search for a saddle and its ends in our DFT code, with the learned potential PET-MAD choosing the steps (74 atoms): 514 s on 16 vCPUs (AMD EPYC).", "rev-vdW-DF2 relaxation of a slab in our DFT code (64 atoms): 27 s on 16 vCPUs (AMD EPYC).", "rev-vdW-DF2 single point on a slab in our DFT code, with a search for lower electronic states, 3 runs (64 to 74 atoms): 21 to 254 s each on 16 vCPUs (AMD EPYC).", "r²SCAN+rVV10 single point on a slab in our DFT code, with a search for lower electronic states, 2 runs (64 to 74 atoms): 103 to 135 s each on 16 vCPUs (AMD EPYC).", "optB88-vdW single point on a slab in our DFT code, with a search for lower electronic states, 2 runs (64 to 74 atoms): 43 to 60 s each on 16 vCPUs (AMD EPYC).", "RPBE single point on a slab in our DFT code, with a search for lower electronic states, 2 runs (64 to 74 atoms): 26 to 31 s each on 16 vCPUs (AMD EPYC).", "searches for saddles and their ends with a learned potential, and not DFT (74 atoms): 18 s on one shared H100.", "rev-vdW-DF2 force constants of an adsorbate by finite differences in our DFT code, 2 runs (74 atoms): 325 to 350 s each on 16 vCPUs (AMD EPYC)."]}